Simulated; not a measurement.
{"formula": "AuInSe2", "space_group": "I-42m", "property": "orbital make-up of the electronic states", "method": {"name": "r²SCAN+rVV10, with Löwdin's projections of the states", "program": "our DFT code", "known_error": "In our tests on 61 crystals, our DFT code and VASP agreed within 0.05 eV on a centre and 1 point on a share nine times in ten, but another choice of orbitals often changes a share by 10 to 60% of itself, and typically moves a centre by 0.1 eV, or by 0.3 for an early metal's d and 0.7 for a metal's p."}, "notes": ["Our DFT code projects the states on free atoms' orbitals, made orthogonal by Löwdin's method, and our own script averages over energy, so counts and shares are approximate.", "A shell's centre is the mean energy of the middle 80% of its filled states, over all its element's atoms, and its marks are the means around their 10% and 90% points. Its count includes its share of the bonds, so a formally empty shell has one too.", "Energies are from the valence-band top, and states are counted down to −12 eV, or −17 for In 5s, In 5p and Se 4p. A shell may have gaps between its marks, so its centre is a mean and needn't be a level. Weight in a distant band can pull a mark far out, and the centre too.", "The shares of the highest filled and the lowest empty state are means over any states that are degenerate with them. Those within 0.3 eV can differ, since a flatter band nearby can outweigh that state.", "The rest of the states lies in shells that aren't named, such as most elements' outer s, or in no orbital, as between the atoms. Most metals' empty p shells aren't projected on, so their neighbours' counts and shares take in part of that weight.", "These states are calculated without spin–orbit coupling, which would split Au 5d, In 5p and Se 4p.", "The remaining notes are on the crystal's structure and ground state.", "The gap in r²SCAN+rVV10 is typically 20 to 30% too narrow, by our tests.", "With spin–orbit coupling a gap in r²SCAN+rVV10 is usually too narrow, so it needn't be nearer the real one than the gap without."], "structure": {"cell": {"a": 5.805, "c": 13.158}, "sites": [["Au", "4e", 0, 0, 0.1083], ["In", "4d", 0, 0.5, 0.25], ["Se", "8i", 0.2061, 0.2061, 0.3745]], "relaxed_in": "r²SCAN+rVV10", "starting_structure": "a calculated one from the Open Quantum Materials Database"}, "values": {"filled_shells": {"Au 5d": {"electrons_per_atom": 9.6, "centre_eV": -2.9, "lower_mark_eV": -4.5, "upper_mark_eV": -1.2}, "In 5s": {"electrons_per_atom": 1.0, "centre_eV": -5.62, "lower_mark_eV": -11.3, "upper_mark_eV": -2.5}, "In 5p": {"electrons_per_atom": 1.6, "centre_eV": null, "lower_mark_eV": null, "upper_mark_eV": -1.1}, "Se 4p": {"electrons_per_atom": 4.5, "centre_eV": -2.46, "lower_mark_eV": -5.2, "upper_mark_eV": -0.6}}, "shares_within_0.3_eV_of_the_valence_band_top_percent": {"Se 4p": 43, "Au 5d": 34, "In 5s": 1, "In 5p": 1, "the rest": 21}, "shares_within_0.3_eV_of_the_conduction_band_bottom_percent": {"In 5s": 42, "Se 4p": 37, "Au 5d": 6, "In 5p": 3, "the rest": 12}, "shares_of_the_highest_filled_state_percent": {"Au 5d": 40, "Se 4p": 34, "In 5s": 2, "the rest": 24}, "shares_of_the_lowest_empty_state_percent": {"In 5s": 44, "Se 4p": 33, "Au 5d": 10, "the rest": 13}}, "ground_state": {"method": "r²SCAN+rVV10", "program": "our DFT code", "energy_above_hull_meV_per_atom": 16, "magnetic_order": "none"}, "notes_on_the_results": {"notes": ["Part of In 5p lies far down, among the s bands, which pull its lower mark down to −12.7 eV, and can pull its centre too, which comes out at −4.87 eV, so neither is given as a value."]}, "run_times": {"this_property": ["Our DFT code, r²SCAN+rVV10 single point with density of states (8 atoms, 5×5×5 k-mesh, 11×11×11 k-mesh for the density of states): 24 s on 16 vCPUs (AMD EPYC)."]}}